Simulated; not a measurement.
{"formula": "Ca2Si2O5(OH)2·H2O", "space_group": "Fdd2", "property": "electric field gradients and quadrupole couplings", "method": {"name": "r²SCAN", "program": "dft", "known_error": "In our tests on 74 crystals, 83 quadrupole couplings of various elements lay typically 10% from the measured ones, and within 25% four times in five, though small ones can be far off."}, "notes": ["The gradients are for atoms at rest. Vzz is the tensor's principal value of largest size. A coupling is the size of eQVzz/h, for the isotope's tabulated quadrupole moment Q (Stone, IAEA, INDC(NDS)-0833, 2021). A site's number counts its element's sites in the structure's order.", "Our tests had no ²H. Where water or a CH₃, NH₃ or NH₄ group turns, a measured coupling is an average, and can be far smaller.", "The remaining notes are on the crystal's structure and ground state.", "The gap in r²SCAN is typically 20 to 30% too narrow, by our tests."], "caution": "Some of these results are doubtful; see the notes after them.", "values": {"sites": {"Ca": {"Vzz_1e21_V_per_m2": -2.75, "asymmetry": 0.3, "isotope": "43Ca", "quadrupole_coupling_size_MHz": 2.71, "highest_NQR_line_MHz": 0.576}, "H1": {"Vzz_1e21_V_per_m2": 2.31, "asymmetry": 0.06, "isotope": "2H", "quadrupole_coupling_size_MHz": 0.16, "highest_NQR_line_MHz": 0.122}, "H2": {"Vzz_1e21_V_per_m2": 3.05, "asymmetry": 0.13, "isotope": "2H", "quadrupole_coupling_size_MHz": 0.211, "highest_NQR_line_MHz": 0.165}, "Si": {"Vzz_1e21_V_per_m2": -3.81, "asymmetry": 0.73}, "O1": {"Vzz_1e21_V_per_m2": 9.0, "asymmetry": 0.31, "Vzz_axis": "towards a neighbouring Si", "isotope": "17O", "quadrupole_coupling_size_MHz": 5.57, "highest_NQR_line_MHz": 1.64}, "O2": {"Vzz_1e21_V_per_m2": -11.3, "asymmetry": 0.94, "Vzz_axis": "at 90° to the line to its nearest atom, an H", "isotope": "17O", "quadrupole_coupling_size_MHz": 7.01, "highest_NQR_line_MHz": 1.87}, "O3": {"Vzz_1e21_V_per_m2": 3.75, "asymmetry": 0.3, "Vzz_axis": "towards a neighbouring Si", "isotope": "17O", "quadrupole_coupling_size_MHz": 2.32, "highest_NQR_line_MHz": 0.685}, "O4": {"Vzz_1e21_V_per_m2": 8.78, "asymmetry": 0.55, "Vzz_axis": "at 20° to the line to its nearest atom, an H", "isotope": "17O", "quadrupole_coupling_size_MHz": 5.43, "highest_NQR_line_MHz": 1.55}, "O5": {"Vzz_1e21_V_per_m2": 3.58, "asymmetry": 0.52, "Vzz_axis": "towards a neighbouring Si", "isotope": "17O", "quadrupole_coupling_size_MHz": 2.22, "highest_NQR_line_MHz": 0.635}}}, "structure": {"cell": {"a": 11.066, "b": 19.787, "c": 5.991}, "sites": [["Ca", "16b", 0.0895, 0.1743, 0], ["H", "16b", -0.0021, 0.1826, 0.4824], ["H", "16b", 0.047, 0.0294, 0.075], ["Si", "16b", 0.09, 0.0662, 0.4975], ["O", "8a", 0, 0, 0.4988], ["O", "8a", 0, 0, 0.9733], ["O", "16b", 0.0331, 0.124, 0.653], ["O", "16b", 0.0334, 0.2859, 0.8621], ["O", "16b", 0.1217, 0.0877, 0.2476]], "relaxed_in": "r²SCAN", "starting_structure": "a measured one from the Crystallography Open Database"}, "ground_state": {"method": "r²SCAN", "program": "dft", "energy_above_hull_meV_per_atom": 0, "magnetic_order": "none"}, "notes_on_the_results": {"notes": ["By Löwdin's projections, O1's p orbital along the axis of Vzz holds 1.60 electrons, and the two across it 1.81 each on average; O2's p orbital along the axis of Vzz holds 1.90 electrons, and the two across it 1.58 each on average; O4's p orbital along the axis of Vzz holds 1.53 electrons, and the two across it 1.79 each on average. These counts move charge from anions to cations, so they compare only between sites with like neighbours, and to about 0.03 electron. In our tests such counts followed large changes of a gradient, but not always those of about 10%.", "Where the asymmetry is near 1, Vzz's sign and axis say little."]}, "run_times": {"this_property": ["r²SCAN single point with electric field gradients (32 atoms, 160 k-points): 15 s on 16 vCPUs (AMD EPYC).", "r²SCAN single point (32 atoms, 160 k-points): 24 s on 16 vCPUs (AMD EPYC).", "Together these used 10 vCPU-minutes."]}}